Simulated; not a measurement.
{"subject": "a clean grain boundary", "material": "Rh (fcc)", "boundary": "Σ11 (77-1)/(-5-57)[1-10] asymmetric tilt boundary", "method": "Plane-wave PAW DFT in our DFT code, at 0 K, without vibrations or spin–orbit coupling. The cell is a periodic bicrystal of 63 atoms, with two equivalent boundaries about 12 Å apart. r²SCAN relaxed its atoms (to 0.01 eV/Å, from a shaken start in place of the program's test for saddles) and its third vector, with the other two held at r²SCAN's bulk lattice. The boundary's energy is the bicrystal's excess over the perfect crystal, on the same k-points in the plane. The work of separation is the energy to part one boundary into two faces in the same repeat, so it has no plastic work and no larger reconstruction. The faces are as the cut leaves them, and may keep part of the boundary. r²SCAN relaxed the faces on a coarser mesh, and their energy is on the bicrystal's. The values in PBEsol and RPBE are single points on r²SCAN's structures, scaled evenly to each method's own bulk volume. The bicrystal's mesh has 102 k-points, a Gaussian smearing of 0.15 eV is extrapolated to none, and the smooth cutoff's middle is 450 eV in r²SCAN, 450 eV in PBEsol and 450 eV in RPBE. The search for lower electronic states was on for these energies.", "search": "Potentials only proposed the structures. 971 trials, many with annealing, varied the grains' slide and the boundary's number of atoms, in repeats of up to 2 coincidence cells. Most ran on the learned potential NEP89, and the learned potential PET-MAD ranked the best. The first two searches, which were independent, ended on the same energy. r²SCAN relaxed 5 candidates, and this is the lowest that ended soundly, or the simplest within 0.003 J/m² plus 0.7% of it. The cut is the weakest that the potential found among 50 flat and wavy ones, with the two weakest compared in r²SCAN.", "lab_check": "This sort missed its lab check, of clean boundaries in metals. The median of three of our higher-energy boundaries stood for a polycrystal. The energies were measured hot, and ours are at 0 K. Works of separation are unchecked.", "our_tests": "These are of samples from all our crystals. Of 62 boundaries searched again, about three times as long and from other seeds, 4 fell by 3 to 5% in energy and no other by over 1%. In 30, grains 1.7 times as thick changed the energy by 1.3% on average (at most 6.5%), and the excess volume by 0.03 Å (10% of its mean). Relaxing 13 again, with no symmetry and the program's own tolerances and test for saddles, left 12 within 0.5%, while one grain of the other transformed. On six, VASP's r²SCAN was within 3% of our DFT code's in the work of separation, and in the energy within 4%, or 0.003 J/m² for a twin of 0.02.", "doubts": ["Some of these results are doubtful; see the notes after them."], "geometry": {"disorientation_deg": 50.5, "lower_grain's_directions": {"x": "[1-10]", "y": "[-1 -1 -14]"}, "r²SCAN_lattice_constants_A": [3.801, 3.801, 3.801], "in_series": ["the misorientation of the (113) twin, on other planes through [1-10], at 70.5° (the plane's inclination to (113))"]}, "boundary_energy_J_m2": {"r²SCAN": 1.277, "PBEsol": 1.398, "RPBE": 1.143}, "work_of_separation_J_m2": {"r²SCAN": 3.82, "PBEsol": 4.15, "RPBE": 3.0}, "agreement": "The methods agree on the sign of the boundary's energy, and span 20% of r²SCAN's value. The methods agree on the sign of the work of separation, and span 30% of r²SCAN's value.", "r²SCAN_form": {"about": "A bond joins atoms within 3.24 Å. An atom is disturbed if its nearest shells, of twelve or more atoms, lie, as a root mean square, over a tenth of the shortest bond from their places in either grain. A hole's radius is the distance from its middle to the nearest nucleus. Counts are for one boundary.", "excess_volume_A3_per_A2": 0.26, "repeat_in_coincidence_cells": 1, "repeat's_area_A2": 35.9, "the_boundary's_plane_is": "no mirror or glide plane", "disturbed_atoms_per_nm2": 30.6, "net_bonds_missing_per_nm2": 13.9, "bonds_cut_in_separation_per_nm2": 41.7, "shortest_distances_A": {"bicrystal": {"Rh–Rh": 2.4}, "bulk": {"Rh–Rh": 2.69}}, "roomiest_hole's_radius_A": {"bicrystal": 2.11, "bulk": 1.9}}, "r²SCAN_sites": {"about": "The 12 most disturbed of the boundary's unlike sites, and then the bulk's.", "columns": ["element", "height_over_the_boundary_A", "in_each_repeat", "bonds", "shortest_bond_A", "mean_bond_A", "voronoi_volume_A3", "bader_charge_e"], "rows": [["Rh", -0.29, 1, 11, 2.53, 2.68, 14.0, -0.01], ["Rh", -0.24, 1, 12, 2.69, 2.78, 15.4, 0.0], ["Rh", -1.25, 1, 11, 2.67, 2.72, 15.0, 0.01], ["Rh", 0.52, 1, 12, 2.59, 2.7, 13.9, -0.03], ["Rh", 1.04, 1, 10, 2.4, 2.66, 14.7, 0.01], ["Rh", -1.17, 1, 10, 2.4, 2.61, 13.8, -0.01], ["Rh", 1.8, 1, 11, 2.53, 2.63, 13.2, -0.03], ["Rh", 1.07, 1, 12, 2.6, 2.75, 14.8, -0.01], ["Rh", 1.8, 1, 11, 2.64, 2.72, 15.3, 0.01], ["Rh", -1.62, 1, 11, 2.62, 2.69, 14.6, 0.0], ["Rh", -2.51, 1, 11, 2.61, 2.67, 14.4, -0.02], ["Rh", -2.08, 1, 12, 2.63, 2.71, 14.0, 0.02], ["Rh", "bulk", null, 12, 2.69, 2.69, 13.7, 0.0]]}, "r²SCAN_other_forms": [{"repeat_in_coincidence_cells": 1, "boundary_energy_J_m2": 1.289, "excess_volume_A3_per_A2": 0.25}, {"repeat_in_coincidence_cells": 1, "boundary_energy_J_m2": 1.424, "excess_volume_A3_per_A2": 0.25}], "r²SCAN_structure": {"about": "The relaxed bicrystal, in Cartesian Å. One boundary lies at z = 12.29, and the other at about 0.", "cell": [[2.687, 0.0, 0.0], [-1.344, 13.37, 0.0], [1.344, -3.806, 24.579]], "atoms": ["Rh 0.00 11.99 0.34", "Rh 0.00 8.28 0.39", "Rh 1.34 2.42 1.27", "Rh 1.34 6.14 1.35", "Rh 1.34 10.10 1.72", "Rh 2.69 0.34 2.18", "Rh 0.00 4.21 2.61", "Rh 0.00 7.97 2.92", "Rh 0.00 11.75 3.29", "Rh 1.34 2.14 3.80", "Rh 1.34 5.97 4.08", "Rh 1.34 9.71 4.45", "Rh 2.69 0.12 4.87", "Rh 0.00 3.92 5.27", "Rh 0.00 7.69 5.63", "Rh 0.00 11.48 5.95", "Rh 1.34 1.89 6.44", "Rh 1.34 5.68 6.76", "Rh 1.34 9.45 7.12", "Rh 2.69 -0.12 7.52", "Rh 0.00 3.66 7.94", "Rh 0.00 7.40 8.31", "Rh 0.00 11.23 8.59", "Rh 1.34 1.62 9.10", "Rh 1.34 5.40 9.47", "Rh 1.34 9.16 9.78", "Rh 2.69 -0.34 10.21", "Rh 2.69 3.27 10.67", "Rh 0.00 7.23 11.04", "Rh 0.00 10.95 11.12", "Rh 1.34 5.09 12.00", "Rh 1.34 1.38 12.05", "Rh 2.69 -0.91 12.81", "Rh 0.00 10.00 13.33", "Rh 1.34 7.78 13.36", "Rh 1.34 3.27 14.09", "Rh 0.00 5.59 14.09", "Rh 2.69 1.04 14.52", "Rh 1.34 -1.31 15.05", "Rh 1.34 9.75 15.54", "Rh 0.00 7.48 15.85", "Rh 1.34 5.18 16.26", "Rh 2.69 2.89 16.47", "Rh 1.34 0.60 16.84", "Rh 2.69 -1.71 17.33", "Rh 0.00 9.36 17.82", "Rh 1.34 7.08 18.19", "Rh 2.69 4.78 18.48", "Rh 1.34 2.49 18.78", "Rh 2.69 0.21 19.15", "Rh 1.34 -2.09 19.64", "Rh 1.34 8.96 20.13", "Rh 2.69 6.67 20.50", "Rh 1.34 4.39 20.71", "Rh 2.69 2.09 21.12", "Rh 1.34 -0.18 21.43", "Rh 2.69 -2.49 21.92", "Rh 2.69 8.52 22.45", "Rh 2.69 3.98 22.88", "Rh 1.34 6.29 22.88", "Rh 1.34 1.79 23.61", "Rh 2.69 -0.43 23.64", "Rh 1.34 -2.90 24.16"]}, "notes_on_the_results": {"doubts": ["With all its atoms free, the cleaved cell's thin grains or its second boundary changed, and r²SCAN's work of separation was 3.72 J/m². So the half of it around that boundary was held, which can leave the work a few per cent high.", "On the final mesh the cleaved cell has a force of 0.4 eV/Å left, counting its held atoms.", "In r²SCAN the cleaved cell is spin-polarised."]}, "run_times": ["search for the boundary's low forms, on the learned potential NEP89 (in LAMMPS) and the learned potential PET-MAD, 2 runs: 295 to 364 s each on 16 vCPUs (AMD EPYC, Intel Xeon).", "r²SCAN relaxation of the bulk, in our DFT code (1 atoms): 15 s on 16 vCPUs (AMD EPYC).", "r²SCAN relaxation of one form of the boundary, with single points of it and of the perfect crystal, in our DFT code, 5 runs (63 to 65 atoms): 254 to 357 s each on 16 vCPUs (AMD EPYC).", "r²SCAN single points of the bicrystal and the perfect crystal, in our DFT code, 3 runs (63 to 65 atoms): 2,319 to 4,736 s each on 16 vCPUs (AMD EPYC).", "search for the weakest cut, on the learned potential PET-MAD, 2 runs (63 atoms): 58 to 60 s each on 16 vCPUs (Intel Xeon).", "r²SCAN relaxation and single point of the cleaved cell, in our DFT code, 4 runs (63 atoms): 4,499 to 10,174 s each on 16 vCPUs (AMD EPYC).", "PBEsol relaxation of the bulk, in our DFT code (1 atoms): 12 s on 16 vCPUs (AMD EPYC).", "PBEsol single points of the bicrystal and the perfect crystal, in our DFT code (63 atoms): 1,445 s on 16 vCPUs (AMD EPYC).", "PBEsol single point of the cleaved cell, in our DFT code (63 atoms): 660 s on 16 vCPUs (AMD EPYC).", "RPBE relaxation of the bulk, in our DFT code (1 atoms): 13 s on 16 vCPUs (AMD EPYC).", "RPBE single points of the bicrystal and the perfect crystal, in our DFT code (63 atoms): 1,694 s on 16 vCPUs (AMD EPYC).", "RPBE single point of the cleaved cell, in our DFT code (63 atoms): 685 s on 16 vCPUs (AMD EPYC)."]}